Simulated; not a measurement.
{"formula": "Sr3TiNb2O9", "space_group": "P-3m1", "property": "band gap", "method": {"name": "HSE06, without phonons or spin–orbit coupling", "program": "dft", "known_error": "In our tests HSE06 left no gap in two magnets that are measured to have one of about 1 eV or more."}, "notes": ["The calculation keeps the crystal's symmetry, so it could miss a gap that needs orbitals or charges to order, or atoms to pair.", "An atomic sphere holds only a third to three quarters of a 4d or 5d ion's spin.", "The remaining notes are on the crystal's structure and ground state.", "r²SCAN+U can choose the wrong magnetic order, or give one to a crystal that really has none."], "caution": "Some of these results are doubtful; see the notes after them.", "structure": {"cell": {"a": 5.652, "c": 6.928}, "sites": [["Sr", "1a", 0, 0, 0], ["Sr", "2d", "1/3", "2/3", 0.3384], ["Ti", "1b", 0, 0, 0.5], ["Nb", "2d", "1/3", "2/3", 0.8286], ["O", "3e", 0.5, 0, 0], ["O", "6i", 0.1654, 0.8346, 0.6648]], "relaxed_in": "r²SCAN+U (U = 1.4 eV on Ti)", "starting_structure": "a calculated one from the Alexandria database"}, "values": {"band_gap_eV": 0.0, "sizes_of_the_largest_moments_within_atomic_spheres_μB": {"Ti": 0.22, "Nb": 0.19}}, "ground_state": {"method": "r²SCAN+U", "program": "dft", "energy_above_hull_meV_per_atom": 2, "band_gap_eV": 0.0, "magnetic_order": "ferromagnetic", "kind_of_order_is_decided_in_this_method": false}, "notes_on_the_results": {"notes": ["Those differ slightly, which adds to the error of any difference between the runs, and can by itself fail a check.", "Neither spin has a gap at the Fermi level in HSE06.", "HSE06's run for the gap ends with other moments than the ground state's: the net moment per formula unit goes from 0.20 to 1.12 μB.", "The remaining notes are on the crystal's structure and ground state.", "The magnetic order is undecided, since the lowest states are too close to rank with confidence.", "The ground state's Fermi level lies about 0.9 eV above a gap of about 2.8 eV, with 2 electrons between them for every 15 atoms.", "The crystal comes out as a metal with its U, which suits insulators: a U favours moments, and an order of charges or orbitals that would open a gap can be missed."]}, "run_times": {"this_property": ["HSE06 single point with band energies, 2 runs (15 atoms, 100 k-points, bands at 4 k-points, spin-polarised): 2.0 to 2.5 min each on 16 vCPUs (AMD EPYC).", "PBEsol+U single point, 3 runs (15 atoms, 18 k-points, spin-polarised): 12 to 43 s each on 4 vCPUs (AMD EPYC), summing to 85 s.", "PBEsol+U search for the lowest filling of the orbitals (15 atoms, 18 k-points, spin-polarised, light settings): 2.3 min on 4 vCPUs (AMD EPYC).", "PBEsol+U single point (15 atoms, 18 k-points, spin-polarised): 9 s on 4 vCPUs (AMD EPYC).", "Together these used 87 vCPU-minutes."]}}